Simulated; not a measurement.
{"formula": "AgMg2GaTe4", "space_group": "I-42m", "property": "phonon spectrum", "method": {"name": "harmonic phonons by finite displacements in r²SCAN+rVV10", "program": "The DFT code for the forces and phonopy 4.13 for the interpolation, with our own scripts for the force constants and sums", "known_error": "In our tests of r²SCAN on insulators without moments, the highest optical frequency at Γ, without any longitudinal shift, was typically 1.3% from the measured one (91 crystals) and the entropy at 298 K 1.2% (62), with nine in ten within about 6 and 4%, but one soft polar mode was 30% too low."}, "notes": ["The force constants are from frozen waves at 4 distinct wavevectors, on a superlattice that is at least 12 Å across.", "The LO–TO splitting is from Born charges and ε∞ found by perturbation theory with r²SCAN.", "The optical frequencies at Γ are without the shift of the longitudinal modes.", "The sums over the modes are given whether or not the crystal survives to each temperature, and leave out anharmonicity and thermal expansion.", "An instability between the calculated wavevectors could be missed, as could a weak one to a uniform strain.", "The Debye temperature is that of a Debye spectrum with the same mean frequency, and can lie far from the usual one, which rests on the sound waves.", "The dispersion's lines are in the reciprocal axes of the conventional cell, and run from Γ up to the wave that doubles the primitive cell. A point with * is interpolated, which is least sure for the lowest branches, and can make a real mode imaginary. At ζ = 0 the longitudinal modes have their shift for that direction.", "Wavevectors q are in the reciprocal axes of the conventional cell.", "The values leave out spin–orbit coupling.", "The remaining notes are on the crystal's structure and ground state.", "r²SCAN+rVV10 puts Cu's and Ag's filled d levels too high, so such a compound's gap is typically 0.6 to 1.1 eV too narrow, and can close.", "With spin–orbit coupling a gap in r²SCAN+rVV10 is usually too narrow, so it needn't be nearer the real one than the gap without."], "values": {"has_imaginary_modes": false, "highest_frequency_cm-1": 287, "optical_frequencies_at_gamma_cm-1": [38, 38, 50, 72, 74, 74, 119, 119, 120, 120, 122, 139, 199, 199, 200, 243, 250, 250, 255, 255, 264], "highest_longitudinal_frequency_at_gamma_cm-1": 287, "frequencies_at_zone_boundary_cm-1": {"q = (1/2, 1/2, 0)": [30, 34, 34, 38, 38, 50, 57, 71, 101, 108, 112, 115, 122, 132, 136, 202, 203, 205, 249, 251, 254, 256, 259, 270], "q = (0, 0, 1)": [31, 31, 41, 44, 44, 52, 56, 56, 78, 97, 120, 120, 123, 130, 134, 200, 200, 210, 241, 247, 247, 269, 269, 287], "q = (1/2, 0, 1/2)": [33, 36, 44, 48, 50, 57, 73, 73, 89, 95, 107, 108, 124, 131, 137, 197, 204, 205, 247, 248, 252, 254, 266, 269]}, "dispersion_cm-1": {"(ζ, 0, 0)": {"ζ = 0": [0, 0, 0, 38, 38, 50, 72, 74, 74, 119, 119, 119, 121, 122, 139, 199, 200, 205, 243, 250, 255, 255, 264, 273], "ζ = 1/4*": [21, 26, 38, 41, 46, 53, 64, 72, 77, 109, 110, 118, 126, 129, 137, 198, 201, 205, 243, 250, 255, 258, 260, 271], "ζ = 1/2*": [32, 40, 42, 44, 55, 58, 66, 74, 86, 102, 102, 111, 123, 131, 137, 197, 204, 205, 246, 249, 254, 258, 261, 268], "ζ = 3/4*": [34, 37, 42, 46, 50, 53, 60, 63, 89, 97, 113, 113, 124, 128, 136, 201, 202, 206, 241, 251, 252, 264, 268, 274], "ζ = 1": [31, 31, 41, 44, 44, 52, 56, 56, 78, 97, 120, 120, 123, 130, 134, 200, 200, 210, 241, 247, 247, 269, 269, 287]}, "(ζ, ζ, 0)": {"ζ = 0": [0, 0, 0, 38, 38, 50, 72, 74, 74, 119, 119, 119, 121, 122, 139, 199, 200, 205, 243, 250, 255, 255, 264, 273], "ζ = 1/8*": [15, 19, 30, 38, 42, 52, 66, 74, 76, 111, 114, 120, 123, 128, 137, 199, 200, 205, 243, 250, 256, 256, 262, 271], "ζ = 1/4*": [26, 33, 38, 40, 54, 58, 61, 69, 75, 105, 112, 118, 127, 130, 136, 199, 202, 205, 244, 250, 255, 256, 261, 269], "ζ = 3/8*": [32, 35, 37, 37, 50, 53, 55, 70, 89, 108, 112, 114, 127, 130, 136, 201, 203, 204, 249, 250, 254, 256, 261, 269], "ζ = 1/2": [30, 34, 34, 38, 38, 50, 57, 71, 101, 108, 112, 115, 122, 132, 136, 202, 203, 205, 249, 251, 254, 256, 259, 270]}, "(0, 0, ζ)": {"ζ = 0": [0, 0, 0, 38, 38, 50, 72, 74, 74, 119, 119, 119, 119, 125, 139, 199, 199, 209, 243, 250, 250, 255, 255, 287], "ζ = 1/4*": [11, 11, 23, 38, 38, 50, 69, 72, 72, 118, 120, 120, 121, 123, 138, 199, 199, 209, 243, 250, 250, 258, 258, 287], "ζ = 1/2*": [21, 21, 40, 40, 40, 53, 62, 66, 66, 114, 120, 120, 122, 125, 136, 200, 200, 210, 242, 249, 249, 263, 263, 287], "ζ = 3/4*": [29, 29, 42, 43, 43, 55, 60, 60, 68, 104, 120, 120, 122, 129, 135, 200, 200, 210, 241, 247, 247, 267, 267, 287], "ζ = 1": [31, 31, 41, 44, 44, 52, 56, 56, 78, 97, 120, 120, 123, 130, 134, 200, 200, 210, 241, 247, 247, 269, 269, 287]}}, "density_of_states": {"bin_width_cm-1": 20, "percent_of_modes": [0, 10, 16, 8, 3, 12, 13, 0, 0, 3, 10, 0, 16, 9, 0]}, "mean_frequency_cm-1": 139, "mean_frequency_by_element_cm-1": {"Ag": 75, "Mg": 231, "Ga": 162, "Te": 103}, "debye_temperature_of_the_mean_frequency_K": 266, "widest_gap_cm-1": 58, "branch_groups": [{"branches": 15, "range_cm-1": [0, 139], "kinetic_energy_percent": {"Te": 69, "Ag": 20}}, {"branches": 3, "range_cm-1": [197, 210], "kinetic_energy_percent": {"Ga": 66, "Te": 32}}, {"branches": 6, "range_cm-1": [241, 287], "kinetic_energy_percent": {"Mg": 86, "Te": 12}}], "zero_point_energy_meV_per_atom": 25.8, "vibrational_free_energy_meV_per_atom": {"50 K": 24, "100 K": 17, "200 K": -9, "298 K": -47, "600 K": -205, "1000 K": -476}, "vibrational_entropy_J_per_K_mol_atoms": {"50 K": 8.1, "100 K": 18.0, "200 K": 32.1, "298 K": 41.3, "600 K": 58.3, "1000 K": 70.9}, "isochoric_heat_capacity_J_per_K_mol_atoms": {"50 K": 10.8, "100 K": 17.6, "200 K": 22.4, "298 K": 23.7, "600 K": 24.6, "1000 K": 24.8}, "isochoric_specific_heat_at_298_K_J_per_g_K": 0.258, "mean_on_site_force_constant_N_per_m": {"Ag": 46, "Mg": 83, "Ga": 127, "Te": 107}, "rms_displacement_along_one_axis_at_298_K_Å": {"Ag": 0.174, "Mg": 0.142, "Ga": 0.124, "Te": 0.128}, "rms_displacement_along_one_axis_at_0_K_Å": {"Ag": 0.054, "Mg": 0.064, "Ga": 0.047, "Te": 0.043}, "rms_displacement_by_axis_at_298_K_Å": {"Ag": {"c": 0.184, "perpendicular to c": 0.169}, "Mg": {"c": 0.141, "perpendicular to c": 0.142}, "Ga": {"c": 0.122, "perpendicular to c": 0.125}, "Te": {"c": 0.13, "perpendicular to c": 0.127}}}, "structure": {"cell": {"a": 6.403, "c": 12.398}, "sites": [["Ag", "2a", 0, 0, 0], ["Mg", "4d", 0, 0.5, 0.25], ["Ga", "2b", 0, 0, 0.5], ["Te", "8i", 0.2383, 0.2383, 0.3792]], "relaxed_in": "r²SCAN+rVV10", "starting_structure": "a calculated one from the Alexandria database"}, "ground_state": {"method": "r²SCAN+rVV10", "program": "dft", "energy_above_hull_meV_per_atom": 15, "magnetic_order": "none"}, "notes_on_the_results": {"notes": ["The zone's boundary is listed only where a wave doubles the cell. The softest mode there has 49% of its kinetic energy on Te and 42% on Ag, and moves the atoms mostly perpendicular to c. Ag moves furthest."]}, "run_times": {"this_property": ["r²SCAN+rVV10 single point (8 atoms, 128 k-points): 18 s on 4 vCPUs (AMD EPYC).", "r²SCAN+rVV10 single point, 34 runs: from 9 s (8 atoms, 128 k-points) to 33 s (16 atoms, 64 k-points) on 16 vCPUs (AMD EPYC), summing to 11 min.", "r²SCAN DFPT permittivity and Born charges with their ground state (8 atoms, 75 k-points, 7×7×7 k-mesh for the density and further k-points of its own for the field's response): 56 s on 16 vCPUs (AMD EPYC).", "phonopy, phonon spectrum and thermal properties from given force constants (8 atoms): 2 s on 4 vCPUs (AMD EPYC).", "phonopy, phonon density of states from given force constants (8 atoms): 2 s on 4 vCPUs (AMD EPYC).", "phonopy, phonon dispersion from given force constants (8 atoms): 1 s on 4 vCPUs (AMD EPYC).", "Together these used 3.3 vCPU-hours."]}}